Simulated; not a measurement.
{"formula": "MgZn3O4", "space_group": "Pmn2_1", "property": "point defect", "of": {"defect": "Mg on Zn's site", "site": ["Zn", "4b", 0.2499, 0.3342, 0.5]}, "method": {"name": "DD-RSH-CAM supercell at one k-point, with the atoms held where r²SCAN left them after a search in PBEsol, and corrected for its size", "program": "VASP 6.6.1, with our DFT code for the band gap and the permittivities, and pydefect 0.10.1 for the correction", "known_error": "This sort of defect wasn't checked systematically, but donors' levels deeper than 0.1 eV were 0.4 eV from measured ones on average, and anion vacancies' 0.2 eV."}, "notes": ["An electron that might trap itself beside it wasn't sought. This Mg has no valence electron left to give once the defect's charge is 0, so at +2 the further holes are on the host's atoms, some of which may have formed a new bond. Only the nearest neighbours are listed, so longer bonds may be left out.", "In our tests on nine oxides of Zn, Cd or main-group metals, DD-RSH-CAM's gap was always wider than the measured one, by 0.7 eV on average. So this gap may be too wide, and levels may lie nearer one edge or both than is given.", "The remaining notes are on the crystal's structure and ground state.", "The gap of an oxide of Zn, Cd, In or tetravalent Sn in r²SCAN is often half the real one."], "caution": "Some of these results are doubtful; see the notes after them.", "structure": {"cell": {"a": 6.486, "b": 5.617, "c": 5.187}, "sites": [["Mg", "2a", 0, 0.1659, 0], ["Zn", "2a", 0, 0.8307, 0.4997], ["Zn", "4b", 0.2499, 0.3342, 0.5], ["O", "2a", 0, 0.1657, 0.6195], ["O", "2a", 0, 0.8339, 0.1175], ["O", "4b", 0.2487, 0.3326, 0.1178]], "relaxed_in": "r²SCAN", "starting_structure": "a calculated one from the Alexandria database"}, "values": {"host_band_gap_eV": 4.89, "stable_charges": [2, 0], "transition_levels": [{"charges": "+2/0", "above_valence_band_eV": 0.21, "below_conduction_band_eV": 4.68}]}, "ground_state": {"method": "r²SCAN", "program": "our DFT code", "energy_above_hull_meV_per_atom": 24, "magnetic_order": "none"}, "notes_on_the_results": {"notes": ["Charges from +2 to −2 were calculated, in a supercell of 64 atoms whose images lie 10.0 Å apart. There, at one mean-value k-point, away from Γ, VASP relaxed 16 defect structures with PBEsol, and then, with r²SCAN, the best at each charge that the defect held. A relaxation stops, often at its first step in the second functional, once it is predicted to gain under 4 meV more in the first or 8 meV in the second, and that gain is counted. One that runs out of steps may have up to 50 meV left. The size correction (after Kumagai and Oba) uses a static permittivity of 7.6 to 8.5 by axis. Of two sites it is on the one that is lowest at a charge of 0, by 0.00 eV in PBEsol. Its other charges were started only there, and on another site its levels may differ.", "VASP then ran DD-RSH-CAM on two of the defect's structures and on the perfect cell, with the atoms held. Those are the states that were stable in r²SCAN or might become so, and the hybrid hasn't tested any other charge. The valence-band top is the perfect cell's highest level, moved by r²SCAN's step from its k-point to the true top, and the gap of 4.9 eV is DD-RSH-CAM's by our DFT code. DD-RSH-CAM's share of exact exchange falls from 100% at short range to 26% at long range, which is the inverse of the crystal's electronic permittivity, and is half way between at 0.3 Å.", "As the Fermi level rises through the gap, the defect's charge goes from +2 to 0. (+2/0) lies 0.21 eV above the valence-band top and 4.68 eV below the conduction-band bottom. It takes more than one electron at once (negative U), and there the charge +1 lies at most 0.21 eV higher (as 0 with a free hole). No negative state was found to be stable in the gap.", "Counting from the valence-band top, the study from r²SCAN's energies, in HSE06's gap of 3.2 eV, has no level in the gap.", "At a charge of 0, it has 4 O at 1.97 Å, where Zn had 4 O at 1.98 Å. At a charge of +2, it has 4 O at 1.88 to 1.98 Å, where Zn had 4 O at 1.98 Å, and lies 0.4 Å off the site, and 2 O atoms have moved 0.9 Å off their sites.", "At a charge of +2, DD-RSH-CAM leaves a force of 1.7 eV/Å, net of any in the perfect cell, on an atom, so that state might gain up to some tenths of an eV by relaxing.", "That near the valence-band top, and at so high a charge, (+2/0) may not lie in the gap at all, given the error of the correction for the cell's size."]}, "run_times": {"this_property": ["Our DFT code, r²SCAN DFPT permittivity and Born charges with their ground state (16 atoms, 96 k-points, further k-points of its own for the field's response): 46 s on 16 vCPUs (AMD EPYC).", "Our DFT code, RPA@r²SCAN dielectric matrix at one q-point with its ground state (16 atoms, 2 k-points, 788 empty bands, 150 eV screening cutoff): 11 s on 16 vCPUs (AMD EPYC).", "Our DFT code, DD-RSH-CAM single point (16 atoms, 54 k-points): 63 s on 16 vCPUs (AMD EPYC).", "Our DFT code, DD-RSH-CAM's screened stand-in single point with band energies (16 atoms, 54 k-points, bands at 1 k-point): 64 s on 16 vCPUs (AMD EPYC).", "Our DFT code, r²SCAN single point (16 atoms, 48 k-points): 11 s on 4 vCPUs (AMD EPYC).", "Our DFT code, HSE06 single point with band energies (16 atoms, 54 k-points, bands at 1 k-point): 48 s on 16 vCPUs (AMD EPYC).", "Our DFT code, r²SCAN single point with band energies (16 atoms, 108 k-points, bands at 4 k-points): 14 s on 4 vCPUs (AMD EPYC).", "Our DFT code, r²SCAN DFPT Γ-point phonons, permittivity and Born charges with their ground state (16 atoms, 96 k-points, further k-points of its own for the field's response): 77 s on 16 vCPUs (AMD EPYC).", "pydefect, finite-size charge corrections, 16 runs: 2 to 3 s each on 4 vCPUs (AMD EPYC), summing to 34 s.", "Its runs, timed or not, include those on the perfect crystal, and the semilocal search for the defect's structures."]}}